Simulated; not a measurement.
{"formula": "AuGaSi", "space_group": "C2/m", "property": "optical response and colour of a metal", "method": {"name": "r²SCAN", "program": "dft", "known_error": "In our tests on 21 metals, its reflectance near 633 nm missed the measured one by 4 percentage points in the median, but by 19 to 28 in copper, TiN and AuAl₂, and in an earlier test by 38 in VN."}, "notes": ["The spectrum is that of independent particles, without local fields or spin–orbit coupling. The free electrons' damping isn't calculated, but taken as 0.1 eV. The transitions between bands are smeared by 0.1 eV, and their lifetimes, which would smooth peaks and dips, are left out.", "A reflectance is a flat surface's at normal incidence, and the colour is that of its mirror reflection in daylight. They and ε are means over polarisations. The film is free-standing and has that mean ε, and the sunlight is AM1.5G. The sphere is far smaller than the wavelength, and a value for a range is a mean over photon energy. The dip is the lowest clear local minimum from 390 to 750 nm, and its place is only rough.", "r²SCAN puts the filled d bands of Au too high, so any transitions from them begin too low, in a true metal by some tenths of an eV.", "The lowest plasmon is taken as the first energy at which ε₁ rises through zero with an ε₂ under 2, or under 5 if that zero is sharp. The strongest peak of energy loss can lie far higher. Over 8 eV ε₁ often grazes zero, so the plasmon can be many eV wide, and another zero could have counted. Its energy hasn't been tested against measurement."], "values": {"unscreened_plasma_energy_of_free_electrons_eV": 5.2, "least_unscreened_plasma_energy_over_polarisations_eV": 4.21, "polarisation_of_plasmon_and_onset": "in the direction in which the crystal conducts best", "lowest_plasmon_eV": 13.33, "interband_onset_eV": null, "reflectance_percent": {"450 nm": 55, "550 nm": 60, "633 nm": 61, "650 nm": 61}, "permittivity_at_633_nm": {"ε1": -3.0, "ε2": 30}, "dip_in_reflectance": {"wavelength_nm": 420, "reflectance_percent": 55}, "interband_ε2": {"0.5 eV": 40, "0.75 eV": 33, "1 eV": 31, "1.25 eV": 32, "1.5 eV": 32, "2 eV": 29, "3 eV": 18, "5 eV": 6.3}, "plasmonic_quality_−ε1/ε2_at_633_nm": 0.1, "colour_CIELAB": {"L*": 81, "a*": 1, "b*": 4, "C*": 4}, "sunlight_absorbed_by_an_opaque_piece_percent": 38, "daylight_through_a_10_nm_film_percent": 17, "width_of_hyperbolic_range_eV": 0.0, "absorption_of_a_small_sphere_in_water_um2_per_um3": {"400 to 700 nm": 13, "700 to 1350 nm": 4.3}, "mean_interband_ε2_from_800_to_2500_nm": 33}, "structure": {"cell": {"a": 8.576, "b": 3.728, "c": 6.902, "beta": 98.38}, "sites": [["Au", "4i", 0.0414, 0, 0.2945], ["Ga", "4i", 0.3448, 0, 0.3988], ["Si", "4i", 0.1667, 0, 0.9935]], "relaxed_in": "r²SCAN", "starting_structure": "a calculated one from the Alexandria database"}, "ground_state": {"method": "r²SCAN", "program": "dft", "energy_above_hull_meV_per_atom": 125, "magnetic_order": "none"}, "notes_on_the_results": {"notes": ["The free electrons' plasma energy is 5.20 eV (6.1 along b, 5.1 perpendicular to the ab plane and 4.2 along a). The plasmon is given for light polarised in the direction in which the crystal conducts best. That polarisation's ε₁ first rises through zero at 2.57 eV, but with an ε₂ of 11 that is too damped to count as a plasmon. The lowest zero that is sharp, or has little loss, is the plasmon at 13.33 eV.", "For light polarised in the direction in which the crystal conducts best, the ε₂ of the transitions between bands is already over 1 at 0.3 eV, the lowest energy that is looked at, so no onset is given. A clear window, in which it stays under 1 just above the plasmon, is looked for only where the plasmon lies under 5 eV.", "At 633 nm, by axis, ε is −10 + 45i at 32° from c, −4.6 + 15i along b and 5.5 + 31i at 23° from a. Depending on the polarisation, the reflectance runs from 56 to 69%, a contrast of 13 points.", "The absorption of a small sphere of it in water has no strong, clear peak between 0.5 and 5 eV, but rises to 77 μm² per μm³ by 5 eV. The sphere's plasmon needs ε₁ near −3.5 and a small ε₂.", "From 0.68 eV to 2.20 eV, ε₁ is negative for one polarisation and positive for another, and that is the widest of several such stretches. But to count as hyperbolic it has to be larger in size than ε₂ in both, and no such range is 0.05 eV wide. Within that stretch it comes nearest at 1.12 eV, where ε is −19 + 27i along b and 20 + 41i at 38° from a."]}, "run_times": {"this_property": ["r²SCAN single point with independent-particle optics (6 atoms, 600 k-points, 300-point k-mesh for the optics, 70 bands, k·p interpolation between the k-points): 61 s on 4 vCPUs (AMD EPYC)."]}}